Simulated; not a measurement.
{"material": "YZnAl", "space_group": "P6_3/mmc (194)", "method": "Plane-wave PAW DFT in our DFT code, on a perfect, fully ordered crystal, which may really be disordered, or stable only at another pressure or temperature. The main method, r²SCAN, relaxed it at 0 K within its space group, and searched its primitive cell for a lower electronic or magnetic state. Its Fermi surface is in r²SCAN, PBEsol, LAK (the meta-GGA of Lebeda, Aschebrock and Kümmel), HSE06 and r²SCAN with spin–orbit coupling, all from that structure and any moments, with no further search. Spin–orbit coupling is left out unless it's named. The interpolated bands were cut into sheets at a row of energies, for a thermal mean at 295 K, and Chambers's formula was summed over the electrons' semiclassical orbits on them, without magnetic breakdown. Except in any section on phonons, the scattering isn't calculated. Every state is assumed to have either the same mean free path λ or the same relaxation time, whose size then cancels from the weak-field Hall coefficient. In r²SCAN, PBEsol, LAK, HSE06 and r²SCAN with spin–orbit coupling the sheets are the program's coarser ones, since the run with the usual ones failed. The Hall tensors for assumed scattering in r²SCAN, PBEsol, LAK, HSE06 and r²SCAN with spin–orbit coupling, at 295 K, and any bands' parts of them, come instead from further runs, in which our own code summed the weak-field limit of Chambers's formula over the sheets' triangles, with no orbits. Those sheets were cut at the usual accuracy, though in r²SCAN, PBEsol and r²SCAN with spin–orbit coupling without the program's optional refinement.", "definitions": "The Hall tensor R is that of E = (R B) × J, and is negative for electrons. Its mean is a third of its trace. The Hall density is 1/|eR|, from that mean, and counts the carriers only for a single round pocket. ρλ is the resistivity times an equal path, and its mean is that of the mean conductivity. The Hall mobility is the size of the mean R over the mean resistivity, so in an anisotropic metal it mixes directions. It's left out where the anisotropy is extreme, or puts it above the mobility for every choice of axes. The ballistic conductance is per area of the named plane. x lies along a, y in the plane of a and b, and z at right angles to both.", "tests": "Our tests, as shares of a Hall tensor's largest component (or of 0.5e-10 m³/C, if that is more), for assumed scattering: in the main method, finer meshes and sheets moved about 4,000 metals' tensors at 0 K by a median 0.3%, about one in 100 by over 10%, and the worst by 56%. Our own sum over the triangles stands in for the orbits where the usual sheets failed, where ρλ differs over tenfold between directions, or where the tensors at 0 and 295 K lie very far apart. In PBEsol, VASP with BoltzTraP2 repeated 131 cells of up to 8 atoms within a median 2.5% for equal paths and 5% for equal times, though a tenth were over about 20% off, and the worst 73%. The finer settings moved the mean transverse magnetoresistance at 100 T nm by a median 0.3% of itself and up to 20%, where it's over 0.001%. HSE06's k-mesh is twice as coarse as the others', and neither it nor the phonons' meshes were tested.", "lab_check": "Our Hall coefficients missed their lab check, which was fixed beforehand for equal paths. In 15 nonmagnetic compounds at room temperature, two of them silicides and none an aluminide, the main method's differed from the measured ones by a median 59%, with one sign wrong, and 5 of 14 elements' signs were wrong too. For equal times the compounds' differed by 57%, with no sign wrong. With the phonons' own scattering they differed by 39%, with no sign wrong, in the 14 that gave a value. Most of the measurements are of films or were read off figures, and three doubtful ones were left out. Other studies of three of our worst misses, which we looked for only afterwards, differ from those used by up to tenfold and lie nearer to ours, so these figures may overstate our errors up to twofold.", "doubts": ["Some of these results are doubtful; see the notes after them."], "with_the_phonons'_scattering": "Its phonons weren't calculated, so its stability is unchecked too.", "Hall_coefficient_at_295_K_for_assumed_scattering_1e-10_m3_C": {"r²SCAN": {"equal_mean_free_paths": {"field along a": 2.28, "field along c": 1.02, "mean": 1.86}, "equal_relaxation_times": {"field along a": 0.989, "field along c": 3.06, "mean": 1.68}}, "PBEsol": {"equal_mean_free_paths": {"field along a": 2.31, "field along c": 1.79, "mean": 2.14}, "equal_relaxation_times": {"field along a": 0.995, "field along c": 3.35, "mean": 1.78}}, "LAK": {"equal_mean_free_paths": {"field along a": 2.12, "field along c": 0.874, "mean": 1.7}, "equal_relaxation_times": {"field along a": 0.941, "field along c": 2.93, "mean": 1.6}}, "HSE06": {"equal_mean_free_paths": {"field along a": 2.59, "field along c": 1.22, "mean": 2.13}, "equal_relaxation_times": {"field along a": 0.743, "field along c": 2.83, "mean": 1.44}}, "r²SCAN with spin–orbit coupling": {"equal_mean_free_paths": {"field along a": 2.34, "field along c": 0.979, "mean": 1.89}, "equal_relaxation_times": {"field along a": 1.06, "field along c": 3.0, "mean": 1.71}}}, "its_mean_for_equal_paths": {"sign": "All 5 methods with a value have it positive, though they share that assumption.", "range_across_methods_1e-10_m3_C": 0.44, "as_percent_of_their_mean_size": 23.0}, "from_that_mean": {"r²SCAN": {"sign": "as of holes", "Hall_density_1e22_per_cm3": 3.35, "Hall_density_per_atom": 0.693, "Hall_mobility_for_each_nm_of_path_cm2_V_s": 1.2}, "PBEsol": {"sign": "as of holes", "Hall_density_1e22_per_cm3": 2.92, "Hall_density_per_atom": 0.603, "Hall_mobility_for_each_nm_of_path_cm2_V_s": 1.48}, "LAK": {"sign": "as of holes", "Hall_density_1e22_per_cm3": 3.67, "Hall_density_per_atom": 0.758, "Hall_mobility_for_each_nm_of_path_cm2_V_s": 1.06}, "HSE06": {"sign": "as of holes", "Hall_density_1e22_per_cm3": 2.92, "Hall_density_per_atom": 0.605, "Hall_mobility_for_each_nm_of_path_cm2_V_s": 1.28}, "r²SCAN with spin–orbit coupling": {"sign": "as of holes", "Hall_density_1e22_per_cm3": 3.3, "Hall_density_per_atom": 0.683, "Hall_mobility_for_each_nm_of_path_cm2_V_s": 1.22}}, "by_band_in_r²SCAN_for_equal_paths": {"about": "The bands near the Fermi level, upwards in energy, but for those with next to no part. Two that a screw axis sticks together on a face of the zone count as one.", "bands": [{"percent_of_the_conductivity": 3.8, "part_of_the_mean_Hall_coefficient_1e-10_m3_C": 0.537}, {"percent_of_the_conductivity": 51.0, "part_of_the_mean_Hall_coefficient_1e-10_m3_C": 4.61}, {"percent_of_the_conductivity": 45.2, "part_of_the_mean_Hall_coefficient_1e-10_m3_C": -3.29}]}, "magnetoresistance": {"about": "The rise of the resistivity in a field, in % and to no finer than 0.001, for equal paths. It depends only on the field times the path. A mean is over fields and currents along x, y and z. These values have no lab check.", "transverse_mean": {"r²SCAN": {"100 T nm": 2.8, "1000 T nm": 62.0}, "PBEsol": {"100 T nm": 2.9, "1000 T nm": 62.0}, "LAK": {"100 T nm": 2.7, "1000 T nm": 61.0}, "HSE06": {"100 T nm": 2.5, "1000 T nm": 62.0}, "r²SCAN with spin–orbit coupling": {"100 T nm": 3.3, "1000 T nm": 68.0}}, "longitudinal_mean": {"r²SCAN": {"100 T nm": 1.3, "1000 T nm": 23.0}, "PBEsol": {"100 T nm": 1.4, "1000 T nm": 25.0}, "LAK": {"100 T nm": 1.2, "1000 T nm": 23.0}, "HSE06": {"100 T nm": 1.0, "1000 T nm": 21.0}, "r²SCAN with spin–orbit coupling": {"100 T nm": 1.3, "1000 T nm": 23.0}}, "in_r²SCAN_at_100_T_nm": {"field along x": {"current along x": 1.1, "current along y": 1.8, "current along z": 3.8}, "field along y": {"current along x": 1.8, "current along y": 1.1, "current along z": 3.8}, "field along z": {"current along x": 2.8, "current along y": 2.8, "current along z": 1.6}}}, "Fermi_surface": {"r²SCAN": {"rho_lambda_1e-16_ohm_m2": {"along a": 14.4, "along c": 18.4, "mean": 15.5}, "mean_speed_1e5_m_s": 5.67, "ballistic_conductance_1e15_S_m2": {"(0001)": 0.379, "(10-10)": 0.482, "(11-20)": 0.501, "(10-11)": 0.49}}, "PBEsol": {"rho_lambda_1e-16_ohm_m2": {"along a": 13.8, "along c": 16.0, "mean": 14.5}, "mean_speed_1e5_m_s": 5.14, "ballistic_conductance_1e15_S_m2": {"(0001)": 0.429, "(10-10)": 0.507, "(11-20)": 0.53, "(10-11)": 0.52}}, "LAK": {"rho_lambda_1e-16_ohm_m2": {"along a": 14.8, "along c": 19.0, "mean": 16.0}, "mean_speed_1e5_m_s": 5.77, "ballistic_conductance_1e15_S_m2": {"(0001)": 0.366, "(10-10)": 0.468, "(11-20)": 0.485, "(10-11)": 0.476}}, "HSE06": {"rho_lambda_1e-16_ohm_m2": {"along a": 15.0, "along c": 21.7, "mean": 16.7}, "mean_speed_1e5_m_s": 6.32, "ballistic_conductance_1e15_S_m2": {"(0001)": 0.327, "(10-10)": 0.457, "(11-20)": 0.474, "(10-11)": 0.458}}, "r²SCAN with spin–orbit coupling": {"rho_lambda_1e-16_ohm_m2": {"along a": 14.4, "along c": 18.4, "mean": 15.5}, "mean_speed_1e5_m_s": 5.63, "ballistic_conductance_1e15_S_m2": {"(0001)": 0.38, "(10-10)": 0.482, "(11-20)": 0.502, "(10-11)": 0.491}}}, "at_0_K": {"Hall_coefficient_1e-10_m3_C": {"r²SCAN": {"equal_mean_free_paths": {"field along a": 2.54, "field along c": 0.845, "mean": 1.98}, "equal_relaxation_times": {"field along a": 1.17, "field along c": 3.06, "mean": 1.8}}}, "largest_change_of_a_component_with_finer_meshes_and_sheets_in_r²SCAN": {"equal_mean_free_paths": {"1e-10_m3_C": 0.008, "percent_of_the_largest_component": 0.3}, "equal_relaxation_times": {"1e-10_m3_C": 0.004, "percent_of_the_largest_component": 0.1}}}, "copper_calculated_likewise": {"Hall_coefficient_at_295_K_1e-10_m3_C": {"with_the_phonons'_scattering": {"r²SCAN": -0.399, "PBEsol": -0.389, "RPBE": -0.477}, "equal_mean_free_paths": {"r²SCAN": -0.357, "PBEsol": -0.358, "LAK": -0.35, "HSE06": -0.375}, "equal_relaxation_times": {"r²SCAN": -0.452, "PBEsol": -0.453, "LAK": -0.444, "HSE06": -0.472}}, "transverse_magnetoresistance_at_100_T_nm_percent": {"r²SCAN": 0.027, "PBEsol": 0.027, "LAK": 0.027, "HSE06": 0.028}}, "structure_in_r²SCAN": {"conventional_cell": {"lengths_A": [4.4379, 4.4379, 7.2715], "angles_deg": [90.0, 90.0, 120.0]}, "primitive_vectors_A": [[4.4379, 0.0, 0.0], [-2.219, 3.8434, 0.0], [0.0, 0.0, 7.2715]], "fractional_sites": [["Y", 0.0, 0.0, 0.0], ["Y", 0.0, 0.0, 0.5], ["Zn", 0.3333, 0.6667, 0.25], ["Zn", 0.6667, 0.3333, 0.75], ["Al", 0.3333, 0.6667, 0.75], ["Al", 0.6667, 0.3333, 0.25]]}, "notes_on_the_results": {"doubts": ["In HSE06 the program warned of a possible lower state, with a gap or unpaired spins, though true metals can get that warning too. None was searched for.", "In r²SCAN its bands' parts of the mean Hall coefficient for equal paths nearly cancel, so unequal scattering could change even its sign."]}, "run_times": ["r²SCAN relaxation of the crystal, with a search for lower electronic states, in our DFT code (6 atoms): 54 s on 32 vCPUs (Intel Xeon).", "r²SCAN Fermi sheets at 295 K, with their orbits in a magnetic field, in our DFT code, in which at least one calculation stopped for want of memory: 30 s on 16 vCPUs (Intel Xeon).", "r²SCAN Fermi sheets at 295 K, with their orbits in a magnetic field, in our DFT code (6 atoms): 94 s on 16 vCPUs (Intel Xeon).", "r²SCAN Fermi sheets at 0 K, with their orbits in a magnetic field, in our DFT code, 2 runs (6 atoms): 57 to 65 s each on 16 vCPUs (Intel Xeon).", "PBEsol Fermi sheets at 295 K, with their orbits in a magnetic field, in our DFT code, in which at least one calculation stopped for want of memory: 21 s on 16 vCPUs (AMD EPYC).", "PBEsol Fermi sheets at 295 K, with their orbits in a magnetic field, in our DFT code (6 atoms): 91 s on 16 vCPUs (Intel Xeon).", "LAK Fermi sheets at 295 K, with their orbits in a magnetic field, in our DFT code, in which at least one calculation stopped for want of memory: 27 s on 16 vCPUs (Intel Xeon).", "LAK Fermi sheets at 295 K, with their orbits in a magnetic field, in our DFT code (6 atoms): 55 s on 16 vCPUs (Intel Xeon).", "HSE06 Fermi sheets at 295 K, with their orbits in a magnetic field, in our DFT code, in which at least one calculation stopped for want of memory: 67 s on 16 vCPUs (AMD EPYC 9755).", "HSE06 Fermi sheets at 295 K, with their orbits in a magnetic field, in our DFT code (6 atoms): 81 s on 16 vCPUs (Intel Xeon).", "r²SCAN with spin–orbit coupling Fermi sheets at 295 K, with their orbits in a magnetic field, in our DFT code, in which at least one calculation stopped for want of memory: 76 s on 16 vCPUs (Intel Xeon).", "r²SCAN with spin–orbit coupling Fermi sheets at 295 K, with their orbits in a magnetic field, in our DFT code (6 atoms): 159 s on 16 vCPUs (Intel Xeon).", "r²SCAN Fermi sheets at 295 K, for the sum over their triangles, in our DFT code (6 atoms): 30 s on 16 vCPUs (Intel Xeon).", "PBEsol Fermi sheets at 295 K, for the sum over their triangles, in our DFT code (6 atoms): 22 s on 16 vCPUs (AMD EPYC).", "LAK Fermi sheets at 295 K, for the sum over their triangles, in our DFT code, 2 runs (6 atoms): 27 to 144 s each on 16 vCPUs (AMD EPYC, Intel Xeon).", "HSE06 Fermi sheets at 295 K, for the sum over their triangles, in our DFT code, 2 runs (6 atoms): 57 to 512 s each on 16 vCPUs (Intel Xeon).", "r²SCAN with spin–orbit coupling Fermi sheets at 295 K, for the sum over their triangles, in our DFT code, in which at least one calculation stopped for want of memory: 63 s on 16 vCPUs (AMD EPYC).", "r²SCAN with spin–orbit coupling Fermi sheets at 295 K, for the sum over their triangles, in our DFT code (6 atoms): 153 s on 32 vCPUs (Intel Xeon)."]}